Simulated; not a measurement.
{"material": "amorphous SiO₂/largely crystalline HfO₂ with an oxide layer of 75% Sn and 25% Nb", "family": "dipole layers between amorphous silica and largely crystalline hafnia", "design": {"dopant": "Sn", "codopant": "Nb", "share": 25}, "added_cations_1e14_per_cm2": {"Nb": 1.81, "Sn": 5.44}, "method": "Learned potentials made this structure. NEP89 quenched the two films, and PET-MAD relaxed them, and then, with every mass set to 25 u, melted the middle of the stack at 5000 K, held it at 3200 K for 4.5 ps, cooled it to 1400 K in 9 ps and then to 100 K, and relaxed it. r²SCAN at 500 eV (PAW, Γ point, dipole correction) then relaxed it for up to 12 steps, towards 0.12 eV/Å. Atoms tagged 0 stayed where the potentials put them, and those tagged 2 moved as one body. The undoped stacks' and crystalline oxides' values were calculated beforehand in the DFT code, with the same PAW files. A threshold shift is the vacuum step of a blank, which is the same stack with a layer of HfO₂, less this stack's.", "check_against_measurements": "This method missed its check: for six elements, differences between mean shifts were 0.32 V off, where 0.25 was allowed and predicting no change gives 0.44. That supports a large change's direction, and not its size. The other quantities are unchecked. No measured shift was compared for Nb. No measured shift was compared for Sn.", "limits": "There is no silicon channel, gate metal or fixed charge, and the layer was put at the interface by hand. The potentials have no explicit long-range electrostatics. PET-MAD's energies favour large dipoles more than r²SCAN's do, so it probably exaggerates differences between layers. The slab's free faces can set its gap. The melt's height is fixed by an assumed volume for each oxide, which the added thickness mostly repeats.", "note": "This is one small glass. Its step scatters from glass to glass by 0.6 to 1.2 V, depending on the layer, so only the mean of many is a prediction. A state's shares are as the DFT code divides it among the atoms, and another division would give other shares.", "zero_of_the_shifts": "The blank only adds HfO₂ to HfO₂, which should shift nothing, yet its vacuum step lies 0.26 ± 0.05 V from that of the stack with no layer, for an unknown cause. So the zero of these shifts is unsure by about that much, and those from the blank were mostly more negative than the measured ones. This layer's mean shift is negative from the blank and positive from the stack with no layer, so the calculation doesn't show which way it moves a threshold.", "threshold_shift_of_all_cells_V": {"mean": -0.129, "standard_error": 0.076, "cells": 112, "mean_from_the_stack_with_no_layer": 0.129}, "r2SCAN": {"vacuum_step_hafnia_less_silica_eV": -0.509, "slab_gap_eV": 1.993, "highest_filled_state_shares": {"Si": 0.0, "O": 0.96, "Hf": 0.04, "Sn": 0.0, "Nb": 0.0}, "lowest_empty_state_shares": {"Si": 0.02, "O": 0.57, "Hf": 0.04, "Sn": 0.36, "Nb": 0.0}, "threshold_shift_V": -0.965, "largest_force_left_eV_per_angstrom": 0.101, "dopants": {"Nb": {"effective_coordination_number": 4.43, "oxygen_bond_angstrom": 1.89, "share_of_its_oxygens_on_Si": 0.0, "share_of_its_oxygens_on_Hf": 1.0}, "Sn": {"effective_coordination_number": 4.51, "oxygen_bond_angstrom": 1.993, "share_of_its_oxygens_on_Si": 0.43, "share_of_its_oxygens_on_Hf": 0.52}}, "Si_O_Si_bridges": 43, "oxygens_on_one_Si": 10, "O_O_bonds": 0}, "structure_from_the_learned_potentials": {"cell_angstrom": [10.5, 10.5, 29.0], "elements": "Si Si O O O O O Si O O Si O O O Si O O O Si O O Si Si O O O O Si O O O O Si O Si O Si O Si O O O O O Si O Si Si Si O O Si Si O O O O O O Si O O O O O Si O Si Si O Si O O O O Hf O Hf Hf Hf O O O O O O Hf Hf Hf O O O Hf Hf Hf O O O O O Hf O O O O Hf Hf O O Hf O Hf O O O Hf Hf O O O Hf Hf O O Hf O Hf Hf O Hf O Hf O O O O O O O O O O O O Sn O O O O Sn Nb O O Sn O Nb O O O Sn Sn O O O O Sn O O O", "tags": "0001110101000000110010010001101100011110110111111000000001011011000101102221221221121121121221121121222211112222121212121211112221221111111122221111111111111111111111111", "positions_angstrom": [[7.484, 8.54, 5.968], [7.099, 0.85, 5.956], [1.597, 6.34, 5.625], [8.041, 9.73, 16.22], [1.537, 5.417, 12.817], [8.453, 0.242, 11.568], [4.735, 9.194, 8.634], [1.758, 9.227, 11.325], [6.748, 2.186, 5.09], [9.925, 2.525, 11.313], [2.865, 2.581, 6.093], [6.34, 3.605, 7.2], [8.898, 7.745, 6.014], [1.711, 3.65, 5.656], [1.023, 4.974, 6.267], [5.766, 0.5, 6.856], [9.778, 6.596, 12.136], [6.18, 2.574, 15.419], [5.43, 6.338, 5.731], [4.28, 2.982, 5.452], [3.933, 1.313, 9.858], [6.027, 9.98, 8.106], [9.657, 0.68, 7.786], [5.944, 2.611, 10.889], [5.428, 6.012, 7.346], [2.886, 7.628, 7.582], [1.308, 4.886, 7.869], [0.87, 6.523, 11.836], [7.157, 6.268, 12.196], [9.919, 5.189, 6.075], [6.458, 0.434, 9.354], [8.049, 8.422, 13.25], [6.574, 5.019, 7.983], [10.076, 2.051, 8.581], [5.82, 3.424, 5.659], [1.647, 2.748, 9.957], [5.442, 1.11, 10.449], [5.91, 4.666, 14.018], [8.355, 7.35, 12.076], [6.456, 7.503, 5.302], [3.98, 3.914, 9.669], [7.674, 4.815, 15.921], [7.07, 8.876, 7.516], [1.591, 7.914, 12.284], [5.351, 4.086, 10.488], [6.462, 4.827, 9.565], [7.135, 3.818, 14.755], [5.72, 5.871, 12.875], [9.211, 9.706, 10.494], [3.097, 2.569, 7.692], [2.08, 8.963, 5.496], [1.762, 10.338, 6.326], [2.645, 7.499, 5.978], [8.332, 1.097, 6.976], [2.472, 10.2, 7.77], [7.482, 9.965, 5.156], [10.321, 6.966, 8.026], [1.182, 6.332, 10.259], [4.007, 6.961, 5.288], [0.444, 5.708, 8.964], [2.557, 8.822, 9.992], [2.395, 1.121, 5.572], [9.264, 10.093, 8.933], [10.046, 4.489, 9.592], [0.201, 0.15, 6.656], [9.241, 6.435, 6.904], [7.943, 5.784, 7.596], [0.024, 2.933, 9.878], [3.154, 8.936, 8.504], [0.242, 9.676, 10.98], [3.106, 2.61, 9.288], [5.884, 4.93, 5.004], [5.645, 4.16, 21.98], [5.647, 7.66, 21.973], [8.172, 0.666, 22.174], [0.795, 7.486, 19.696], [8.17, 7.665, 22.171], [4.388, 0.66, 23.557], [5.766, 9.827, 18.836], [9.638, 4.162, 23.569], [2.918, 7.657, 22.164], [9.561, 8.476, 18.825], [4.335, 2.677, 19.778], [0.398, 0.673, 21.976], [3.271, 2.192, 14.071], [4.523, 5.63, 18.841], [4.39, 4.158, 23.563], [8.024, 2.498, 18.742], [7.864, 7.434, 19.693], [5.678, 2.412, 23.937], [3.721, 2.075, 16.942], [0.394, 4.16, 21.986], [9.638, 7.663, 23.558], [6.466, 0.458, 15.844], [0.252, 4.396, 19.756], [3.239, 2.406, 23.992], [5.879, 7.24, 15.872], [9.544, 3.854, 18.031], [0.43, 9.415, 23.92], [4.926, 9.696, 16.821], [1.807, 9.411, 22.453], [0.396, 7.659, 21.976], [2.922, 0.663, 22.167], [3.24, 9.408, 23.978], [1.744, 5.827, 20.33], [0.344, 0.844, 19.916], [5.628, 4.241, 19.915], [8.342, 3.367, 13.789], [8.489, 5.918, 23.991], [9.642, 0.664, 23.561], [5.649, 0.67, 21.978], [1.803, 2.41, 22.466], [2.146, 3.921, 18.421], [5.678, 9.411, 23.925], [7.702, 0.802, 14.054], [7.054, 5.913, 22.463], [4.051, 3.336, 15.48], [8.17, 4.163, 22.183], [9.663, 6.124, 20.032], [3.24, 5.913, 23.989], [6.162, 6.036, 17.332], [7.057, 9.415, 22.461], [9.633, 2.554, 20.066], [10.201, 6.198, 15.202], [2.751, 9.664, 17.465], [6.948, 2.6, 20.344], [4.387, 7.658, 23.553], [1.802, 5.907, 22.465], [8.491, 9.414, 23.989], [2.874, 5.753, 17.629], [0.429, 5.915, 23.937], [7.054, 2.414, 22.468], [1.651, 2.328, 20.304], [0.658, 9.434, 16.667], [3.895, 10.433, 19.02], [2.252, 4.412, 15.772], [6.91, 5.825, 20.365], [6.149, 7.841, 18.539], [7.205, 9.348, 20.247], [2.5, 7.849, 18.3], [8.491, 2.413, 23.997], [5.678, 5.912, 23.929], [0.43, 2.41, 23.94], [2.919, 4.159, 22.18], [9.469, 5.454, 16.866], [1.643, 0.77, 18.251], [8.134, 6.586, 17.772], [0.704, 6.003, 17.94], [0.227, 1.066, 14.02], [4.47, 8.247, 14.995], [2.963, 2.229, 18.709], [2.495, 10.361, 12.176], [6.732, 0.917, 17.889], [1.563, 5.906, 14.708], [5.601, 9.818, 14.352], [9.511, 9.648, 17.345], [6.736, 4.027, 18.243], [2.897, 9.758, 15.233], [5.44, 0.107, 11.712], [6.912, 9.957, 12.804], [9.198, 1.746, 12.965], [4.815, 7.126, 13.326], [4.962, 5.031, 11.722], [9.419, 0.743, 18.319], [8.408, 8.286, 10.699], [2.146, 0.62, 13.931], [1.175, 9.446, 20.261], [2.866, 7.066, 15.719], [4.542, 4.988, 16.513]]}, "structure_after_r2SCAN": {"cell_angstrom": [10.5, 10.5, 29.0], "elements": "Si Si O O O O O Si O O Si O O O Si O O O Si O O Si Si O O O O Si O O O O Si O Si O Si O Si O O O O O Si O Si Si Si O O Si Si O O O O O O Si O O O O O Si O Si Si O Si O O O O Hf O Hf Hf Hf O O O O O O Hf Hf Hf O O O Hf Hf Hf O O O O O Hf O O O O Hf Hf O O Hf O Hf O O O Hf Hf O O O Hf Hf O O Hf O Hf Hf O Hf O Hf O O O O O O O O O O O O Sn O O O O Sn Nb O O Sn O Nb O O O Sn Sn O O O O Sn O O O", "tags": "0001110101000000110010010001101100011110110111111000000001011011000101102221221221121121121221121121222211112222121212121211112221221111111122221111111111111111111111111", "positions_angstrom": [[7.484, 8.54, 5.968], [7.099, 0.85, 5.956], [1.597, 6.34, 5.625], [8.458, 9.873, 16.125], [1.767, 5.4, 12.722], [8.609, 0.236, 11.5], [4.735, 9.194, 8.634], [1.878, 9.232, 11.355], [6.748, 2.186, 5.09], [9.98, 2.554, 11.278], [2.865, 2.581, 6.093], [6.34, 3.605, 7.2], [8.898, 7.745, 6.014], [1.711, 3.65, 5.656], [1.023, 4.974, 6.267], [5.766, 0.5, 6.856], [9.92, 6.541, 12.152], [6.637, 2.672, 15.407], [5.43, 6.338, 5.731], [4.28, 2.982, 5.452], [3.984, 1.319, 9.865], [6.027, 9.98, 8.106], [9.657, 0.68, 7.786], [6.009, 2.613, 10.864], [5.428, 6.012, 7.346], [2.886, 7.628, 7.582], [1.308, 4.886, 7.869], [1.001, 6.501, 11.816], [7.321, 6.251, 12.069], [9.919, 5.189, 6.075], [6.492, 0.431, 9.335], [8.179, 8.411, 13.172], [6.574, 5.019, 7.983], [10.076, 2.051, 8.581], [5.82, 3.424, 5.659], [1.681, 2.744, 9.934], [5.5, 1.114, 10.45], [6.241, 4.682, 13.974], [8.523, 7.33, 12.023], [6.456, 7.503, 5.302], [4.006, 3.916, 9.702], [8.083, 5.006, 15.808], [7.07, 8.876, 7.516], [1.682, 7.908, 12.288], [5.392, 4.081, 10.499], [6.468, 4.845, 9.56], [7.535, 3.924, 14.73], [5.934, 5.868, 12.829], [9.369, 9.691, 10.468], [3.097, 2.569, 7.692], [2.08, 8.963, 5.496], [1.762, 10.338, 6.326], [2.645, 7.499, 5.978], [8.332, 1.097, 6.976], [2.472, 10.2, 7.77], [7.482, 9.965, 5.156], [10.321, 6.966, 8.026], [1.246, 6.343, 10.222], [4.007, 6.961, 5.288], [0.46, 5.722, 8.961], [2.623, 8.793, 10.004], [2.395, 1.121, 5.572], [9.349, 10.057, 8.905], [10.068, 4.502, 9.585], [0.201, 0.15, 6.656], [9.241, 6.435, 6.904], [7.943, 5.784, 7.596], [0.064, 2.949, 9.845], [3.154, 8.936, 8.504], [0.394, 9.742, 10.972], [3.148, 2.61, 9.288], [5.884, 4.93, 5.004], [6.227, 4.293, 21.846], [6.229, 7.794, 21.839], [8.754, 0.8, 22.04], [1.314, 7.624, 19.588], [8.752, 7.798, 22.037], [4.97, 0.794, 23.423], [6.224, 9.976, 18.832], [10.22, 4.296, 23.435], [3.5, 7.79, 22.03], [10.07, 8.62, 18.779], [4.865, 2.836, 19.705], [0.98, 0.806, 21.842], [3.668, 2.21, 14.027], [5.048, 5.778, 18.744], [4.972, 4.292, 23.429], [8.552, 2.62, 18.617], [8.367, 7.588, 19.593], [6.26, 2.546, 23.803], [4.267, 2.198, 16.852], [0.976, 4.294, 21.852], [10.22, 7.797, 23.424], [6.836, 0.54, 15.833], [0.784, 4.534, 19.622], [3.821, 2.54, 23.858], [6.234, 7.378, 15.818], [10.051, 3.975, 17.879], [1.012, 9.548, 23.786], [5.34, 9.834, 16.819], [2.389, 9.544, 22.319], [0.978, 7.792, 21.842], [3.504, 0.797, 22.033], [3.822, 9.542, 23.844], [2.292, 5.959, 20.173], [0.87, 0.98, 19.787], [6.175, 4.374, 19.798], [8.74, 3.433, 13.793], [9.071, 6.052, 23.857], [10.224, 0.798, 23.427], [6.231, 0.804, 21.844], [2.385, 2.544, 22.332], [2.662, 4.03, 18.305], [6.26, 9.545, 23.791], [7.972, 0.854, 13.959], [7.636, 6.046, 22.328], [4.514, 3.448, 15.364], [8.752, 4.297, 22.049], [10.188, 6.24, 19.906], [3.822, 6.047, 23.855], [6.626, 6.176, 17.249], [7.639, 9.548, 22.327], [10.18, 2.692, 19.922], [10.641, 6.266, 15.09], [3.204, 9.815, 17.432], [7.506, 2.738, 20.218], [4.969, 7.791, 23.418], [2.384, 6.041, 22.331], [9.073, 9.547, 23.855], [3.358, 5.85, 17.564], [1.011, 6.048, 23.803], [7.636, 2.548, 22.334], [2.205, 2.431, 20.187], [1.091, 9.575, 16.6], [4.347, 10.674, 18.974], [2.711, 4.462, 15.621], [7.455, 5.95, 20.226], [6.655, 8.012, 18.465], [7.747, 9.512, 20.144], [3.015, 7.969, 18.19], [9.073, 2.546, 23.862], [6.26, 6.045, 23.795], [1.012, 2.544, 23.806], [3.501, 4.293, 22.046], [9.927, 5.605, 16.78], [2.117, 0.954, 18.103], [8.613, 6.787, 17.632], [1.188, 6.126, 17.812], [0.567, 1.169, 13.97], [4.799, 8.317, 14.936], [3.522, 2.328, 18.622], [2.684, 10.32, 12.198], [7.195, 1.011, 17.84], [1.986, 5.944, 14.59], [5.909, 9.89, 14.338], [9.935, 9.735, 17.255], [7.261, 4.154, 18.119], [3.285, 9.856, 15.218], [5.577, 0.123, 11.716], [7.122, 10.01, 12.745], [9.474, 1.767, 12.969], [5.052, 7.13, 13.298], [5.071, 4.997, 11.774], [9.891, 0.838, 18.213], [8.635, 8.238, 10.643], [2.482, 0.69, 13.923], [1.743, 9.587, 20.095], [3.233, 7.129, 15.606], [4.993, 5.08, 16.436]]}, "run_times": ["melt and quench of 2 cells with the learned potential PET-MAD, 64 runs (169 atoms): 3,264 to 5,570 s each on 4 vCPUs (AMD EPYC, Intel Xeon).", "r²SCAN relaxation, 126 runs (169 atoms): 157 to 1,310 s each on 16 vCPUs (AMD EPYC, Intel Xeon).", "HSE06 single point, 3 runs (169 atoms): 434 to 859 s each on 16 vCPUs (AMD EPYC, Intel Xeon)."]}